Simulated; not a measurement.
{"formula": "Lu(ClO4)3·3H2O", "space_group": "P-1", "property": "spin–orbit splittings at the band edges", "method": {"name": "r²SCAN with spin–orbit coupling", "program": "dft", "known_error": "In our tests on 11 semiconductors with no atom heavier than tellurium, r²SCAN's split-off energies were typically 5% under the measured ones (in Carrier and Wei, arXiv:cond-mat/0403409), while its gaps are usually too narrow, and its spin splittings have had only one test against measurement (Sakano et al., arXiv:1205.3005)."}, "notes": ["The bands, and so the gap, were made self-consistent with spin–orbit coupling, with no atom moved.", "The crystal has an inversion, which with time reversal keeps every level twofold, so no band's spins are split.", "r²SCAN puts lutetium's filled 4f level too high, so it may form the valence top here or mix into it, where a real crystal's doesn't.", "Coordinates of k are in the reciprocal axes of the conventional cell.", "The remaining notes are on the crystal's structure and ground state.", "The gap in r²SCAN+rVV10 is typically 20 to 30% too narrow, by our tests."], "structure": {"cell": {"a": 7.348, "b": 8.25, "c": 10.312, "alpha": 80.01, "beta": 79.74, "gamma": 64.03}, "sites": [["Lu", "2i", 0.2025, 0.4955, 0.2443], ["H", "2i", 0.0575, 0.7767, 0.0199], ["H", "2i", 0.1319, 0.2401, 0.8935], ["H", "2i", 0.1179, 0.6918, 0.4787], ["H", "2i", 0.2358, 0.768, 0.3624], ["H", "2i", 0.3897, 0.7901, 0.8036], ["H", "2i", 0.4241, 0.7672, 0.6517], ["Cl", "2i", 0.0467, 0.1451, 0.2589], ["Cl", "2i", 0.277, 0.2742, 0.5724], ["Cl", "2i", 0.4947, 0.2779, 0.9461], ["O", "2i", 0.0142, 0.7213, 0.1034], ["O", "2i", 0.0287, 0.9069, 0.8389], ["O", "2i", 0.0933, 0.3, 0.1946], ["O", "2i", 0.1082, 0.7976, 0.6304], ["O", "2i", 0.1482, 0.404, 0.6679], ["O", "2i", 0.1733, 0.3315, 0.4512], ["O", "2i", 0.1828, 0.6761, 0.3882], ["O", "2i", 0.2312, 0.0016, 0.301], ["O", "2i", 0.2952, 0.0973, 0.6236], ["O", "2i", 0.3464, 0.4259, 0.0212], ["O", "2i", 0.3408, 0.8387, 0.9775], ["O", "2i", 0.3973, 0.1791, 0.9093], ["O", "2i", 0.4255, 0.6407, 0.1738], ["O", "2i", 0.4685, 0.2863, 0.5417], ["O", "2i", 0.488, 0.7259, 0.7329]], "relaxed_in": "r²SCAN+rVV10", "starting_structure": "a calculated one from the Materials Project"}, "values": {"r²SCAN_gap_without_the_coupling_eV": 6.57, "r²SCAN_gap_with_the_coupling_eV": 6.57, "valence_top_at": "zone-boundary point k = (0, 0.5, 0)", "conduction_bottom_at": "Γ", "valence_spin_splitting_meV": 0, "valence_spin_splitting_coefficient_α_eV_Å": 0, "conduction_spin_splitting_meV": 0, "conduction_spin_splitting_coefficient_α_eV_Å": 0}, "ground_state": {"method": "r²SCAN+rVV10", "program": "dft", "energy_above_hull_meV_per_atom": 58, "magnetic_order": "none"}, "notes_on_the_results": {"notes": ["Without the coupling, neither edge is a threefold level that lies clear of the other bands, so no split-off energy is given."]}, "run_times": {"this_property": ["r²SCAN single point, 2 runs (50 atoms): 8 s (18 k-points) and 22 s (75 k-points) on 16 vCPUs (AMD EPYC).", "r²SCAN single point with band energies, 2 runs (50 atoms, 18 k-points): 17 s (bands at 29 k-points) and 51 s (bands at 93 k-points) on 16 vCPUs (AMD EPYC).", "r²SCAN+SOC single point with band energies (50 atoms, 18 k-points, with a search for the band edges over many further k-points): 36 s on 16 vCPUs (AMD EPYC).", "Together these used 36 vCPU-minutes."]}}